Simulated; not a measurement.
{"formula": "C6H4BrClO", "space_group": "P2_1/c", "property": "band gap", "method": {"name": "HSE06, without phonons or spin–orbit coupling, but for the values that name the coupling", "program": "dft", "known_error": "In our tests on crystals of molecules or rare-gas atoms, HSE06's gap was 2 to 4.6 eV narrower than our G₀W₀'s and 3.8 narrower than one measured band gap, though 0.3 above one edge of absorption."}, "values": {"band_gap_eV": 4.47, "gap_type": "direct", "valence_top_at": "Γ", "conduction_bottom_at": "Γ", "least_direct_gap_eV": 4.47, "band_gap_with_spin_orbit_eV": 4.47}, "structure": {"cell": {"a": 11.375, "b": 3.997, "c": 15.197, "beta": 108.66}, "sites": [["C", "4e", 0.1363, 0.105, 0.1339], ["C", "4e", 0.1617, 0.5149, 0.7239], ["C", "4e", 0.2215, 0.0504, 0.0873], ["C", "4e", 0.2706, 0.6882, 0.7678], ["C", "4e", 0.3313, 0.6234, 0.6302], ["C", "4e", 0.3545, 0.7419, 0.7203], ["H", "4e", 0.0208, 0.2163, 0.2454], ["H", "4e", 0.0511, 0.24, 0.1002], ["H", "4e", 0.2895, 0.722, 0.3383], ["H", "4e", 0.4394, 0.6223, 0.2534], ["O", "4e", 0.0791, 0.0304, 0.2719], ["Br", "4e", 0.1829, 0.2169, 0.965], ["Cl", "4e", 0.4399, 0.6946, 0.5748]], "relaxed_in": "r²SCAN+rVV10", "starting_structure": "a measured one from the Crystallography Open Database"}, "ground_state": {"method": "r²SCAN+rVV10", "program": "dft", "energy_above_hull_meV_per_atom": 246, "band_gap_eV": 3.66, "magnetic_order": "none"}, "notes_on_the_results": {"notes": ["Spin–orbit coupling doesn't change the gap in r²SCAN on this structure, and so is taken not to change HSE06's."]}, "run_times": {"this_property": ["HSE06 single point with band energies (52 atoms, 15 k-points, bands at 7 k-points): 34 s on 32 vCPUs (Intel Xeon).", "r²SCAN single point, 2 runs (52 atoms): 9 s (16 k-points) and 12 s (60 k-points) on 16 vCPUs.", "r²SCAN single point with band energies, 2 runs (52 atoms, 16 k-points): 14 s (bands at 13 k-points) and 77 s (bands at 55 k-points) on 16 vCPUs (Intel Xeon).", "r²SCAN+SOC single point with band energies (52 atoms, 16 k-points, with a search for the band edges over many further k-points): 20 s on 16 vCPUs (AMD EPYC).", "Together these used 53 vCPU-minutes.", "Of these, the runs added for a study of the band edges with spin–orbit coupling (methods run: r²SCAN, r²SCAN+SOC) used 35 vCPU-minutes.", "A calculation may also rest on runs that weren't added for it."]}}